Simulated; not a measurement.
{"formula": "Ba2CuHfS5", "space_group": "Cmc2_1", "property": "electric field gradients and quadrupole couplings", "method": {"name": "r²SCAN+rVV10", "program": "dft", "known_error": "In our tests on 74 crystals, 83 quadrupole couplings of various elements lay typically 10% from the measured ones, and within 25% four times in five, though small ones can be far off."}, "notes": ["The gradients are for atoms at rest. Vzz is the tensor's principal value of largest size. A coupling is the size of eQVzz/h, for the isotope's tabulated quadrupole moment Q (Stone, IAEA, INDC(NDS)-0833, 2021). A site's number counts its element's sites in the structure's order.", "Spin–orbit coupling is left out, which can move the gradients at and beside Hf. In our tests it moved some heavy elements' by next to nothing, and Bi's in Bi₂Se₃ by over half."], "caution": "Some of these results are doubtful; see the notes after them.", "structure": {"cell": {"a": 3.898, "b": 17.786, "c": 12.541}, "sites": [["Ba", "4a", 0, 0.1191, 0], ["Ba", "4a", 0, 0.1265, 0.3698], ["Cu", "4a", 0, 0.4447, 0.2551], ["Hf", "4a", 0, 0.2001, 0.6778], ["S", "4a", 0, 0.0523, 0.6654], ["S", "4a", 0, 0.2982, 0.0428], ["S", "4a", 0, 0.3062, 0.3155], ["S", "4a", 0, 0.3389, 0.683], ["S", "4a", 0, 0.4991, 0.4138]], "relaxed_in": "r²SCAN+rVV10", "starting_structure": "a calculated one from the Alexandria database"}, "values": {"sites": {"Ba1": {"Vzz_1e21_V_per_m2": -9.78, "asymmetry": 0.32, "isotope": "137Ba", "quadrupole_coupling_size_MHz": 55.8, "highest_NQR_line_MHz": 28.4}, "Ba2": {"Vzz_1e21_V_per_m2": -5.3, "asymmetry": 0.69, "isotope": "137Ba", "quadrupole_coupling_size_MHz": 30.2, "highest_NQR_line_MHz": 16.3}, "Cu": {"Vzz_1e21_V_per_m2": -4.09, "asymmetry": 0.68, "Vzz_axis": "at 71° to its shortest bond (to S)", "isotope": "63Cu", "quadrupole_coupling_size_MHz": 21.8, "highest_NQR_line_MHz": 11.7}, "Hf": {"Vzz_1e21_V_per_m2": -14.1, "asymmetry": 0.6, "isotope": "177Hf", "quadrupole_coupling_size_MHz": 1149, "highest_NQR_line_MHz": 237}, "S1": {"Vzz_1e21_V_per_m2": -6.62, "asymmetry": 0.27, "isotope": "33S", "quadrupole_coupling_size_MHz": 11.1, "highest_NQR_line_MHz": 5.62}, "S2": {"Vzz_1e21_V_per_m2": -3.95, "asymmetry": 0.9, "isotope": "33S", "quadrupole_coupling_size_MHz": 6.63, "highest_NQR_line_MHz": 3.73}, "S3": {"Vzz_1e21_V_per_m2": -2.47, "asymmetry": 0.86, "isotope": "33S", "quadrupole_coupling_size_MHz": 4.14, "highest_NQR_line_MHz": 2.31}, "S4": {"Vzz_1e21_V_per_m2": -1.28, "asymmetry": 0.2, "isotope": "33S", "quadrupole_coupling_size_MHz": 2.14, "highest_NQR_line_MHz": 1.08}, "S5": {"Vzz_1e21_V_per_m2": 6.61, "asymmetry": 0.64, "isotope": "33S", "quadrupole_coupling_size_MHz": 11.1, "highest_NQR_line_MHz": 5.91}}}, "ground_state": {"method": "r²SCAN+rVV10", "program": "dft", "energy_above_hull_meV_per_atom": 66, "magnetic_order": "none"}, "notes_on_the_results": {"notes": ["By Löwdin's projections, Cu's d orbitals hold 9.60 electrons, and dxy + dx²−y² − (dxz + dyz)/2 − dz² is −0.23, with z along the axis of Vzz. These counts move charge from anions to cations, so they compare only between sites with like neighbours, and to about 0.03 electron. A positive imbalance makes Vzz more positive, but uneven p orbitals, which aren't counted, often outweigh it.", "At Ba1, Ba2, Hf, S1, S2, S3, S4 and S5, a coarser mesh of k-points may change the gradient by up to a quarter, or by 0.04 × 10²¹ V/m² where it is small.", "Where the asymmetry is near 1, Vzz's sign and axis say little."]}, "run_times": {"this_property": ["r²SCAN+rVV10 single point with electric field gradients, 2 runs (18 atoms): 32 s (240 k-points) and 59 s (540 k-points) on 16 vCPUs (AMD EPYC).", "r²SCAN+rVV10 single point (18 atoms, 240 k-points): 46 s on 16 vCPUs (AMD EPYC).", "Together these used 37 vCPU-minutes."]}}